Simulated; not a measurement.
{"formula": "AuI", "space_group": "P4_2/ncm", "property": "relaxed structure and ground state", "method": {"name": "B3LYP", "program": "dft", "in_general": "The crystal is relaxed with density functional theory in a plane-wave PAW code, using B3LYP, a hybrid functional that was fitted to molecules, with a fifth of exact exchange, with spin. DFT starts from a learned potential's guess (PET-MAD or PET-OMat) where that lies near the starting structure, and from the starting structure too where the guess goes far. A few collinear magnetic orders are tried wherever a moment survives, and the relaxation keeps the starting symmetry unless such an order lowers it. All this is at 0 K, for perfectly ordered crystals, without zero-point energy, spin–orbit coupling, a Hubbard U or long-range dispersion forces. Here r²SCAN relaxes each crystal first and searches its magnetic orders. B3LYP then relaxes it again on a coarser k-mesh, and its energy is corrected to the usual mesh by the change that r²SCAN shows between the two. In HSE06, where we tested it, that leaves an error of about 2 meV per atom in an insulator, and up to 20 in a metal. Where both functionals give a crystal no moments and a gap of over 0.15 eV, and r²SCAN shows that the coarser mesh displaces its structure, that is corrected in the same way.", "caveats": ["Spin–orbit coupling, which is left out, may narrow this gap. In our tests on 207 iodides, pooled over methods from PBE and r²SCAN to hybrids and G₀W₀, it took 0.2 eV off the gap in the median, and up to 0.5."]}, "caution": "Some of these results are doubtful; see the notes after them.", "structure": {"origin_choice": 2, "cell": {"a": 5.532, "c": 21.213}, "sites": [["Au", "4c", 0, 0, 0.5], ["I", "4e", 0.25, 0.25, 0.0815]], "relaxed_in": "B3LYP", "starting_structure": "a measured one from the Crystallography Open Database", "before_relaxation": {"space_group": "P4_2/ncm", "origin_choice": 2, "cell": {"a": 4.35, "c": 13.73}, "sites": [["Au", "4c", 0, 0, 0.5], ["I", "4e", 0.25, 0.25, 0.153]]}}, "values": {"volume_Å3_per_atom": 81.15, "density_g_per_cm3": 3.31, "formation_energy_eV_per_atom": -0.278, "band_gap_eV": 4.37, "least_direct_gap_eV": 4.37, "magnetic_order": "none"}, "measured": ["The calculation began from the structure of COD 9008986 (Wyckoff, Crystal Structures, volume 1, 1963)."], "notes_on_the_results": {"notes": ["Relaxed AuI: space group P4_2/ncm, 8 atoms in the primitive cell, 81.15 Å³ per atom, 3.31 g/cm³", "Neighbours: Au has 2 I at 2.61 Å (180° apart). I has 2 Au at 2.61 Å (97° apart). The shortest Au–Au distance is 3.91 Å.", "The strongest bonds, judged by their lengths, form chains, and the shortest contact between those is Au–Au at 3.91 Å.", "Formation energy: −0.278 eV per atom, from fcc Au (space group Fm-3m) and solid I₂ (space group Cmce).", "Magnetism: no moments.", "r²SCAN had relaxed the crystal to 34.58 Å³ per atom.", "Band gap (B3LYP): 4.37 eV, direct, at Γ. The valence bands are as high at Z, to within 0.01 eV. Spin–orbit coupling, which is left out, may narrow this gap. In our tests on 207 iodides, pooled over methods from PBE and r²SCAN to hybrids and G₀W₀, it took 0.2 eV off the gap in the median, and up to 0.5. On this structure r²SCAN's gap is 3.40 eV, and direct."], "on_the_method": {"caveats": ["Its layers, chains or molecules are all but unbound in this functional, so its volume probably depends on where the relaxation stopped."]}}, "run_times": {"this_calculation": ["r²SCAN single point, 3 runs (8 atoms): from 9 s (32 k-points, spin-polarised) to 13 s (64 k-points) on 4 vCPUs (AMD EPYC), summing to 31 s.", "r²SCAN relaxation, 2 runs (8 atoms): 15 s (32 k-points, 7 steps) and 25 s (144 k-points, 5 steps) on 4 vCPUs (AMD EPYC).", "B3LYP relaxation, 2 runs (8 atoms): 28 s (16 k-points, 2 steps) and 2.0 min (18 k-points, 19 steps) on 16 vCPUs.", "r²SCAN single point with band energies, 6 runs (8 atoms, 16 k-points): from 11 s (bands at 10 k-points) to 26 s (bands at 38 k-points) on 4 vCPUs (AMD EPYC), summing to 92 s.", "B3LYP single point with band energies (8 atoms, 16 k-points, bands at 2 k-points): 33 s on 32 vCPUs (Intel Xeon).", "Together these used 69 vCPU-minutes."]}}